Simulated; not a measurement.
{"formula": "Ni3S4", "space_group": "Fd-3m", "property": "relaxed structure and ground state", "method": {"name": "revPBE", "program": "dft", "in_general": "The crystal is relaxed with density functional theory in a plane-wave PAW code, using revPBE, a GGA functional, with spin. DFT starts from a learned potential's guess (PET-MAD or PET-OMat) where that lies near the starting structure, and from the starting structure too where the guess goes far. A few collinear magnetic orders are tried wherever a moment survives, and the relaxation keeps the starting symmetry unless such an order lowers it. All this is at 0 K, for perfectly ordered crystals, without zero-point energy, spin–orbit coupling, a Hubbard U or long-range dispersion forces."}, "structure": {"origin_choice": 2, "cell": {"a": 9.527}, "sites": [["Ni", "8a", 0.125, 0.125, 0.125], ["Ni", "16d", 0.5, 0.5, 0.5], ["S", "32e", 0.2588, 0.2588, 0.2588]], "relaxed_in": "revPBE", "starting_structure": "a measured one from the Crystallography Open Database", "before_relaxation": {"space_group": "Fd-3m", "origin_choice": 2, "cell": {"a": 9.457}, "sites": [["Ni", "8a", 0.125, 0.125, 0.125], ["Ni", "16d", 0.5, 0.5, 0.5], ["S", "32e", 0.26, 0.26, 0.26]]}}, "values": {"volume_Å3_per_atom": 15.44, "density_g_per_cm3": 4.68, "formation_energy_eV_per_atom": -0.296, "band_gap_eV": 0.0, "magnetic_order": "none"}, "measured": ["Measured at an unlisted temperature: a = 9.457 Å (Arkiv for Mineralogi och Geologi 24, 1, 1947; COD 9009863). Cells that old were often given in kX units, and so may be 0.2% too short. The relaxed volume is 2.2% larger. In the measured cell, the relaxed fractional coordinates put every atom within 0.02 Å of its measured place."], "notes_on_the_results": {"notes": ["Relaxed Ni₃S₄: space group Fd-3m, 14 atoms in the primitive cell, 15.44 Å³ per atom, 4.68 g/cm³", "Neighbours: Ni1 has 4 S at 2.21 Å [NiS₄ tetrahedron]. Ni2 has 6 S at 2.30 Å [NiS₆ octahedron, angles 86 to 94°]. S has 4 Ni (1 at 2.21 and 3 at 2.30 Å). The shortest Ni–Ni distance is 3.37 Å.", "Formation energy: −0.296 eV per atom, from ferromagnetic fcc Ni (space group Fm-3m) and orthorhombic S₈ (space group Fddd).", "Magnetism: no moments. No lower state came from starting with parallel or opposed spins.", "Band gap (revPBE): none, so it is a metal. The density of states at the Fermi level, averaged over about 0.1 eV, is 0.66 per eV per atom."]}, "run_times": {"this_calculation": ["revPBE single point, 11 runs (14 atoms): from 6 s (6×6×6 k-mesh, light settings) to 22 s (6×6×6 k-mesh, spin-polarised, light settings) on 4 vCPUs (AMD EPYC), summing to 1.9 min.", "revPBE single point, 3 runs (28 atoms, 108 k-points, spin-polarised, light settings): 17 to 27 s each on 16 vCPUs (AMD EPYC), summing to 61 s.", "revPBE relaxation (14 atoms, 6×6×6 k-mesh, 5 steps): 7 s on 4 vCPUs (AMD EPYC).", "revPBE single point with band energies (14 atoms, 6×6×6 k-mesh, bands at 45 k-points): 9 s on 4 vCPUs (AMD EPYC).", "Together these used 25 vCPU-minutes."]}}